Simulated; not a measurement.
{"formula": "CaCl2·2H2O", "space_group": "Pbcn", "property": "Seebeck coefficient against doping and temperature", "of": {"carriers": "electrons"}, "method": {"name": "Boltzmann equation at a constant relaxation time, on r²SCAN's bands with spin–orbit coupling and without rVV10", "program": "The DFT code and BoltzTraP2 26.3.1", "known_error": "In our only tests with gaps over 1 eV in r²SCAN, on three oxides and TiCoSb, whose gaps reach 2.2 eV, it fell short of all 14 measured coefficients, typically by a third. Our checks add no k-points between the lines that a note describes, so a value can occasionally be off by several times what they show, above all where many bands cross near an edge, as in a supercell."}, "notes": ["Each mass is that of one parabolic band with as many electrons and the same conductivity or Seebeck coefficient.", "The values without an axis are for grains of all orientations side by side.", "While one sign of carrier conducts, the coefficient depends on how the relaxation time changes with energy, and not on its length. The second set of values has scattering in proportion to the density of states, which in doped crystals missed measurements by more, nearly always falling short, and sometimes had the wrong sign.", "The highest power factor is sought among the dopings of 10¹⁷ to 10²¹ per cm³ that give the coefficient the carriers' own sign, and leave the Fermi level within 0.5 eV of the gap.", "Doping only moves the Fermi level in the static crystal's bands, which is crude at 10²¹ per cm³. Phonon drag and polarons are left out, and whether the crystal can be so doped or so heated isn't calculated.", "The remaining notes are on the crystal's structure and ground state.", "A real form can lie above another if it is made at high pressure or temperature. DFT can also misrank two forms, as r²SCAN puts rutile above anatase, and hcp Co above bcc.", "The gap in r²SCAN+rVV10 is typically 20 to 30% too narrow, by our tests."], "caution": "Some of these results are doubtful; see the notes after them.", "values": {"net_doping_per_cm3": [1e+18, 1e+19, 1e+20, 1e+21], "seebeck_coefficient_microvolt_per_K": {"300 K": [-396, -206, -65, null], "600 K": [-486, -291, -119, null], "900 K": [-540, -344, -161, null]}, "seebeck_coefficient_with_scattering_by_density_of_states_microvolt_per_K": {"300 K": [-350, -165, -40, null], "600 K": [-438, -244, -81, null], "900 K": [-489, -293, -115, null]}, "seebeck_coefficient_by_axis_microvolt_per_K": {"a": {"300 K": [-396, -206, -65, null], "600 K": [-487, -291, -120, null], "900 K": [-541, -344, -161, null]}, "b": {"300 K": [-395, -205, -64, null], "600 K": [-485, -290, -118, null], "900 K": [-538, -342, -159, null]}, "c": {"300 K": [-396, -206, -65, null], "600 K": [-487, -292, -120, null], "900 K": [-541, -345, -162, null]}}, "conductivity_over_relaxation_time_1e18_per_ohm_m_s": {"300 K": [0.059, 0.59, 5.6, null], "600 K": [0.057, 0.57, 5.5, null], "900 K": [0.055, 0.55, 5.3, null]}, "conductivity_over_relaxation_time_by_axis_1e18_per_ohm_m_s": {"a": {"300 K": [0.061, 0.61, 5.8, null], "600 K": [0.059, 0.59, 5.7, null], "900 K": [0.057, 0.57, 5.5, null]}, "b": {"300 K": [0.052, 0.51, 4.8, null], "600 K": [0.05, 0.49, 4.7, null], "900 K": [0.048, 0.47, 4.5, null]}, "c": {"300 K": [0.065, 0.64, 6.1, null], "600 K": [0.063, 0.62, 6.0, null], "900 K": [0.061, 0.6, 5.8, null]}}, "fermi_level_above_the_conduction_band_bottom_eV": {"300 K": [-0.05, 0.02, 0.16, null], "600 K": [-0.16, -0.04, 0.14, null], "900 K": [-0.29, -0.11, 0.12, null]}, "conductivity_mass_in_electron_masses": {"300 K": [0.48, 0.48, 0.51, null], "600 K": [0.49, 0.5, 0.52, null], "900 K": [0.51, 0.51, 0.53, null]}, "seebeck_mass_in_electron_masses": {"300 K": [0.47, 0.47, 0.48, null], "600 K": [0.47, 0.47, 0.48, null], "900 K": [0.48, 0.48, 0.49, null]}, "highest_power_factor_over_relaxation_time_1e10_W_per_m_K2_s": {"300 K": 2.8, "600 K": 7.8, "900 K": 14}, "doping_at_that_power_factor_per_cm3": {"300 K": 3e+19, "600 K": 8e+19, "900 K": 1e+20}, "seebeck_coefficient_at_that_power_factor_microvolt_per_K": {"300 K": -132, "600 K": -136, "900 K": -138}, "gap_of_these_bands_eV": 6.08}, "structure": {"cell": {"a": 5.85, "b": 7.326, "c": 11.83}, "sites": [["Ca", "4c", 0, 0.2389, 0.25], ["O", "8d", 0.2258, 0.2809, 0.611], ["H", "8d", 0.0795, 0.2172, 0.6123], ["H", "8d", 0.2695, 0.1508, 0.0405], ["Cl", "8d", 0.218, 0.0337, 0.8693]], "relaxed_in": "r²SCAN+rVV10", "starting_structure": "a measured one from the Crystallography Open Database"}, "ground_state": {"method": "r²SCAN+rVV10", "program": "dft", "energy_above_hull_meV_per_atom": 18, "magnetic_order": "none"}, "notes_on_the_results": {"notes": ["The bands have a gap of 6.08 eV, against a gap of 6.08 eV without spin–orbit coupling.", "Within 0.3 eV of their bottom, the conduction bands have minima at Γ (one valley).", "The sums count the calculated bands' states within 1.2 eV of the band edges, with BoltzTraP2's limit on the Fermi function's argument (fd._FD_XMAX) set to 60. For the second set, our script finds the mean squared velocity at each energy in bins of 0.005 meV, on up to eight randomly shifted k-meshes.", "BoltzTraP2 interpolated the bands from 432 k-points that symmetry leaves distinct, and misses further points near the edges by about 1 meV. The crystal's lattice planes lie up to 11.8 Å apart, so each k-point near a band edge was put on a line of 16 across the zone, at right angles to those planes. As a check, the sums were repeated with lines of half as many, and with a Fourier series that is smoother from one line to the next, each time with other random shifts. That changes the given tables of Seebeck coefficients and conductivities by 2% or less, with a coefficient's size taken as at least 86 μV/K and at most 500.", "A null Seebeck coefficient at one doping is where the Fermi level would lie over 0.5 eV beyond the gap, which wasn't calculated.", "The remaining notes are on the crystal's structure and ground state.", "The crystal lies 18 meV per atom above another structure of this formula, one built by analogy with a form of SrO₂H₄Cl₂, in space group C2/c."]}, "run_times": {"this_property": ["r²SCAN single point (36 atoms, 16 k-points): 17 s on 4 vCPUs (AMD EPYC).", "r²SCAN single point (36 atoms, 80 k-points): 10 s on 16 vCPUs (AMD EPYC).", "r²SCAN single point with band energies, 2 runs (36 atoms, 16 k-points): 9 s (bands at 12 k-points) and 13 s (bands at 59 k-points) on 16 vCPUs (AMD EPYC).", "r²SCAN+SOC single point with band energies, 3 runs (36 atoms, 16 k-points): from 33 s (bands at 24 k-points) to 56 s (bands at 86 k-points) on 16 vCPUs (AMD EPYC), summing to 2.0 min.", "r²SCAN+SOC single point with band energies, 2 runs (36 atoms, 16 k-points): 6.2 min (bands at 167 k-points) and 6.6 min (bands at 168 k-points) on 16 vCPUs (Intel Xeon).", "BoltzTraP2, band interpolation and Boltzmann transport, 3 runs (36 atoms, 28 bands): from 36 s (234 irreducible k-points) to 44 s (432 irreducible k-points) on 4 vCPUs (AMD EPYC), summing to 2.0 min.", "BoltzTraP2, band interpolation and search for valleys (36 atoms, 28 bands, 103 irreducible k-points): 2 s on 4 vCPUs (AMD EPYC).", "Together these used 4.3 vCPU-hours."]}}